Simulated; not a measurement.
{"formula": "DyCoIn5", "space_group": "P4/mmm", "property": "electric field gradients and quadrupole couplings", "method": {"name": "r²SCAN", "program": "our DFT code", "known_error": "In our tests on 74 crystals, 83 quadrupole couplings of various elements lay typically 10% from the measured ones, and within 25% four times in five, though small ones can be far off."}, "notes": ["The gradients are for atoms at rest. Vzz is the tensor's principal value of largest size. A coupling is the size of eQVzz/h, for the isotope's tabulated quadrupole moment Q (Stone, IAEA, INDC(NDS)-0833, 2021). A site's number counts its element's sites in the structure's order.", "Spin–orbit coupling is left out, which can move the gradients at and beside In. In our tests it moved some heavy elements' by next to nothing, and Bi's in Bi₂Se₃ by over half.", "In our tests on five metals of lanthanides with 4f in the core, each relaxed in both codes, our DFT code's and VASP's gradients at atoms other than the lanthanide and Pt differed by up to a quarter, and small ones and their asymmetries by more.", "Any hyperfine field from the 4f moments of Dy is left out.", "The remaining notes are on the crystal's structure and ground state.", "Dy is calculated as trivalent, with its 4f electrons held in the core, so their moment and levels are left out. Its PAW file is pslibrary's, regenerated with an added f projector that was set by agreement with VASP."], "caution": "Some of these results are doubtful; see the notes after them.", "values": {"sites": {"Dy": {"Vzz_1e21_V_per_m2": null}, "Co": {"Vzz_1e21_V_per_m2": null}, "In1": {"Vzz_1e21_V_per_m2": 10.1, "asymmetry": 0.0, "Vzz_axis": "along c", "isotope": "115In", "quadrupole_coupling_size_MHz": 188, "highest_NQR_line_MHz": 31.3}, "In2": {"Vzz_1e21_V_per_m2": 19.4, "asymmetry": 0.45, "Vzz_axis": "at right angles to c", "isotope": "115In", "quadrupole_coupling_size_MHz": 363, "highest_NQR_line_MHz": 59.4}}}, "structure": {"cell": {"a": 4.537, "c": 7.435}, "sites": [["Dy", "1a", 0, 0, 0], ["Co", "1b", 0, 0, 0.5], ["In", "1c", 0.5, 0.5, 0], ["In", "4i", 0, 0.5, 0.3072]], "relaxed_in": "r²SCAN", "starting_structure": "a calculated one from the Materials Project"}, "ground_state": {"method": "r²SCAN", "program": "our DFT code", "energy_above_hull_meV_per_atom": 0, "magnetic_order_without_4f_moments": "none"}, "notes_on_the_results": {"notes": ["In 10²¹ V/m², Vzz comes out as +0.05 (asymmetry 0.00) at Dy. That isn't given as a value, since the 4f electrons are frozen as a round shell, which leaves out their own gradient.", "In 10²¹ V/m², Vzz comes out as +0.22 (asymmetry 0.00) at Co. That isn't given as a value, since it changes much with the k-points.", "By Löwdin's projections, In1's p orbital along the axis of Vzz holds 0.62 electrons, and the two across it 0.74 each on average; In2's p orbital along the axis of Vzz holds 0.53 electrons, and the two across it 0.77 each on average. These counts move charge from anions to cations, so they compare only between sites with like neighbours, and to about 0.03 electron. In our tests such counts followed large changes of a gradient, but not always those of about 10%."]}, "run_times": {"this_property": ["Our DFT code, r²SCAN single point with electric field gradients (7 atoms, 2,592 k-points): 14 s on 16 vCPUs (AMD EPYC).", "Our DFT code, r²SCAN single point with electric field gradients (7 atoms, 1,210 k-points): 23 s on 4 vCPUs (AMD EPYC).", "Our DFT code, r²SCAN single point (7 atoms, 576 k-points): 19 s on 4 vCPUs (AMD EPYC).", "Together these used 6.5 vCPU-minutes."]}}